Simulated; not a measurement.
{"formula": "CuPdSe2", "space_group": "P-1", "property": "optical response and colour of a metal", "method": {"name": "r²SCAN", "program": "dft", "known_error": "In our tests on 21 metals, its reflectance near 633 nm missed the measured one by 4 percentage points in the median, but by 19 to 28 in copper, TiN and AuAl₂, and in an earlier test by 38 in VN."}, "notes": ["The spectrum is that of independent particles, without local fields or spin–orbit coupling. The free electrons' damping isn't calculated, but taken as 0.1 eV. The transitions between bands are smeared by 0.1 eV, and their lifetimes, which would smooth peaks and dips, are left out.", "A reflectance is a flat surface's at normal incidence, and the colour is that of its mirror reflection in daylight. They and ε are means over polarisations. The film is free-standing and has that mean ε, and the sunlight is AM1.5G. The sphere is far smaller than the wavelength, and a value for a range is a mean over photon energy.", "r²SCAN puts the filled d bands of Cu too high, so any transitions from them begin too low, in a true metal by some tenths of an eV.", "The lowest plasmon is taken as the first energy at which ε₁ rises through zero with an ε₂ under 2, or under 5 if that zero is sharp. The strongest peak of energy loss can lie far higher. Over 8 eV ε₁ often grazes zero, so the plasmon can be many eV wide, and another zero could have counted. Its energy hasn't been tested against measurement."], "structure": {"cell": {"a": 5.196, "b": 5.699, "c": 6.122, "alpha": 84.51, "beta": 68.6, "gamma": 82.19}, "sites": [["Cu", "2i", 0.2089, 0.119, 0.5136], ["Pd", "1a", 0, 0, 0], ["Pd", "1h", 0.5, 0.5, 0.5], ["Se", "2i", 0.0268, 0.692, 0.7304], ["Se", "2i", 0.4496, 0.148, 0.7691]], "relaxed_in": "r²SCAN", "starting_structure": "a calculated one from the Alexandria database"}, "values": {"unscreened_plasma_energy_of_free_electrons_eV": 1.94, "least_unscreened_plasma_energy_over_polarisations_eV": 1.22, "polarisation_of_plasmon_and_onset": "in the direction in which the crystal conducts best", "lowest_plasmon_eV": 17.71, "interband_onset_eV": null, "reflectance_percent": {"450 nm": 40, "550 nm": 43, "633 nm": 43, "650 nm": 44}, "permittivity_at_633_nm": {"ε1": 4.3, "ε2": 14}, "interband_ε2": {"0.5 eV": 29, "0.75 eV": 19, "1 eV": 14, "1.25 eV": 14, "1.5 eV": 14, "2 eV": 14, "3 eV": 7.5, "5 eV": 6.7}, "colour_CIELAB": {"L*": 71, "a*": -2, "b*": 3, "C*": 3}, "sunlight_absorbed_by_an_opaque_piece_percent": 57, "daylight_through_a_10_nm_film_percent": 32, "width_of_hyperbolic_range_eV": 0.0, "absorption_of_a_small_sphere_in_water_um2_per_um3": {"400 to 700 nm": 19, "700 to 1350 nm": 6.5}, "mean_interband_ε2_from_800_to_2500_nm": 17}, "ground_state": {"method": "r²SCAN", "program": "dft", "energy_above_hull_meV_per_atom": 114, "magnetic_order": "none"}, "notes_on_the_results": {"notes": ["The free electrons' plasma energy is 1.94 eV (2.4 at 59° from a, 2.0 at 37° from c and 1.2 at 37° from a). The plasmon is given for light polarised in the direction in which the crystal conducts best. That polarisation's ε₁ first rises through zero at 0.68 eV, but with an ε₂ of 17 that is too damped to count as a plasmon. The lowest zero that is sharp, or has little loss, is the plasmon at 17.71 eV.", "Up to 8 eV, the mean ε₂ of the transitions between bands has a local peak of 6.8 at 5.1 eV. For light polarised in the direction in which the crystal conducts best, the ε₂ of the transitions between bands is already over 1 at 0.3 eV, the lowest energy that is looked at, so no onset is given. A clear window, in which it stays under 1 just above the plasmon, is looked for only where the plasmon lies under 5 eV.", "At 633 nm, by axis, ε is 0.44 + 9.5i at 34° from c, 4.5 + 15i at 23° from b and 8.1 + 19i at 45° from a. Depending on the polarisation, the reflectance runs from 38 to 52%, a contrast of 14 points.", "The absorption of a small sphere of it in water has no strong, clear peak between 0.5 and 5 eV, but rises to 48 μm² per μm³ by 5 eV. The sphere's plasmon needs ε₁ near −3.5 and a small ε₂.", "From 2.31 eV to 4.45 eV, ε₁ is negative for one polarisation and positive for another, and that is the widest of several such stretches. But to count as hyperbolic it has to be larger in size than ε₂ in both, and no such range is 0.05 eV wide. Within that stretch it comes nearest at 3.28 eV, where ε is −3.9 + 8.8i at 55° from c and 3.8 + 3.3i at 31° from a."]}, "run_times": {"this_property": ["r²SCAN single point with independent-particle optics (8 atoms, 400 k-points, 128 bands, k·p interpolation between the k-points): 72 s on 16 vCPUs (Intel Xeon)."]}}